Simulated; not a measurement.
{"formula": "Sr8Pt2Au3", "space_group": "Cmmm", "property": "plasma frequency and Fermi velocity", "method": {"name": "r²SCAN", "program": "The DFT code and BoltzTraP2 26.3.1", "known_error": "In our tests on 28 metals, its plasma frequencies missed the measured ones by 13% in the median and were mostly too high, most of all in the magnets Fe and FeSn, at 1.7 and 2.6 times the measured."}, "notes": ["BoltzTraP2 interpolated the bands from 235 irreducible k-points. The sums over the Fermi surface are at 300 K, without spin–orbit coupling. The plasma frequency is Drude's, unscreened. All electrons are taken to have one mean free path λ, which isn't calculated. Correlations that make electrons heavier are left out."], "structure": {"cell": {"a": 10.65, "b": 14.974, "c": 5.274}, "sites": [["Sr", "4i", 0, 0.1291, 0], ["Sr", "4i", 0, 0.3739, 0], ["Sr", "8q", 0.2486, 0.3723, 0.5], ["Pt", "4j", 0, 0.2485, 0.5], ["Au", "2c", 0.5, 0, 0.5], ["Au", "4g", 0.2452, 0, 0]], "relaxed_in": "r²SCAN", "starting_structure": "a calculated one from the Alexandria database"}, "values": {"plasma_frequency_eV": 2.2, "rms_fermi_velocity_1e5_m_per_s": 3.14, "resistivity_times_mean_free_path_1e-16_ohm_m2": 36.7, "lowest_plasma_frequency_eV": 2.0, "highest_plasma_frequency_eV": 2.34, "resistivity_times_mean_free_path_along_best_axis_1e-16_ohm_m2": 33.3, "resistivity_times_mean_free_path_along_worst_axis_1e-16_ohm_m2": 42.5}, "ground_state": {"method": "r²SCAN", "program": "dft", "energy_above_hull_meV_per_atom": 53, "magnetic_order": "none"}, "notes_on_the_results": {"notes": ["The plasma frequency is 2.34 eV along b, 2.26 along a and 2.00 along c, with a root mean square of 2.20. On their own k-mesh, these sums have 0.61 states per eV and atom at the Fermi level.", "The resistivity times λ is 33.3 × 10⁻¹⁶ Ω m² along b, 35.3 along a and 42.5 along c, with a harmonic mean of 36.7."]}, "run_times": {"this_property": ["r²SCAN single point with band energies, 5 runs (13 atoms, 120 k-points): from 10 s (bands at 45 k-points) to 34 s (bands at 235 k-points) on 16 vCPUs, summing to 2.1 min.", "BoltzTraP2, band interpolation and Boltzmann transport, 3 runs (13 atoms, 7 bands): from 2 s (45 irreducible k-points) to 4 s (235 irreducible k-points) on 4 vCPUs (AMD EPYC), summing to 8 s.", "Together these used 35 vCPU-minutes."]}}